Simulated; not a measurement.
{"formula": "Ti6CoIr5", "space_group": "Cmmm", "property": "electric field gradients and quadrupole couplings", "method": {"name": "r²SCAN", "program": "dft", "known_error": "These runs use the DFT code's usual PAW data, as the ground state did."}, "notes": ["The gradients are for atoms at rest. Vzz is the tensor's principal value of largest size. A coupling is the size of eQVzz/h, for the isotope's tabulated quadrupole moment Q (Stone, IAEA, INDC(NDS)-0833, 2021). A site's number counts its element's sites in the structure's order.", "Spin–orbit coupling is left out, which can move the gradients at and beside Ir. In our tests it moved some heavy elements' by next to nothing, and Bi's in Bi₂Se₃ by over half.", "The gradients are those of the magnetic state, whose order, uneven filling of the orbitals or slight distortion can give a site a gradient or an asymmetry that the structure's symmetry forbids. Where it makes a site's atoms differ, the largest is given. An NQR line leaves out the hyperfine field of that order, which would split it.", "The remaining notes are on the crystal's structure and ground state.", "r²SCAN puts the magnetic metals Cr, Fe and Co too low in energy beside many of their compounds, so one that has been made can seem unstable, most of all where that element is among its competing phases.", "r²SCAN can give a metal moments that are too large, or that the real one lacks, and can choose the wrong order."], "caution": "Some of these results are doubtful; see the notes after them.", "values": {"sites": {"Ti1": {"Vzz_1e21_V_per_m2": -0.98, "asymmetry": 0.62, "isotope": "49Ti", "quadrupole_coupling_size_MHz": 5.85, "highest_NQR_line_MHz": 1.2}, "Ti2": {"Vzz_1e21_V_per_m2": 0.65, "asymmetry": 0.34, "isotope": "49Ti", "quadrupole_coupling_size_MHz": 3.86, "highest_NQR_line_MHz": 0.818}, "Co": {"Vzz_1e21_V_per_m2": 4.63, "asymmetry": 0.04, "isotope": "59Co", "quadrupole_coupling_size_MHz": 47.0, "highest_NQR_line_MHz": 10.1}, "Ir1": {"Vzz_1e21_V_per_m2": -0.91, "asymmetry": 0.92, "Vzz_axis": "along b", "isotope": "191Ir", "quadrupole_coupling_size_MHz": 17.9, "highest_NQR_line_MHz": 10.1}, "Ir2": {"Vzz_1e21_V_per_m2": 10.7, "asymmetry": 0.01, "Vzz_axis": "along c", "isotope": "191Ir", "quadrupole_coupling_size_MHz": 212, "highest_NQR_line_MHz": 106}, "Ir3": {"Vzz_1e21_V_per_m2": 8.54, "asymmetry": 0.04, "Vzz_axis": "along c", "isotope": "191Ir", "quadrupole_coupling_size_MHz": 168, "highest_NQR_line_MHz": 84.2}}}, "structure": {"cell": {"a": 4.193, "b": 12.583, "c": 6.669}, "sites": [["Ti", "4k", 0, 0, 0.2424], ["Ti", "8n", 0, 0.3345, 0.2473], ["Co", "2b", 0.5, 0, 0], ["Ir", "2c", 0.5, 0, 0.5], ["Ir", "4i", 0, 0.1652, 0], ["Ir", "4j", 0, 0.1676, 0.5]], "relaxed_in": "r²SCAN", "starting_structure": "a calculated one from the Alexandria database"}, "ground_state": {"method": "r²SCAN", "program": "dft", "energy_above_hull_meV_per_atom": 29, "magnetic_order": "antiferromagnetic"}, "notes_on_the_results": {"notes": ["By Löwdin's projections in the DFT code, Ir1's d orbitals hold 7.97 electrons, and dxy + dx²−y² − (dxz + dyz)/2 − dz² is 0.00, with z along the axis of Vzz; Ir2's d orbitals hold 7.99 electrons, and dxy + dx²−y² − (dxz + dyz)/2 − dz² is −0.10, with z along the axis of Vzz; Ir3's d orbitals hold 8.02 electrons, and dxy + dx²−y² − (dxz + dyz)/2 − dz² is −0.09, with z along the axis of Vzz. These counts move charge from anions to cations, so they compare only between sites with like neighbours, and to about 0.03 electron. A positive imbalance makes Vzz more positive, but uneven p orbitals, which aren't counted, often outweigh it.", "The gradient at Ir1, Ir2 and Ir3 is less sure than the known error says.", "At Ti1, Ti2 and Co, a coarser mesh of k-points may change the gradient by up to a quarter, or by 0.04 × 10²¹ V/m² where it is small.", "Where the asymmetry is near 1, Vzz's sign and axis say little."]}, "run_times": {"this_property": ["r²SCAN single point with electric field gradients (24 atoms, 576 k-points, spin-polarised): 4.5 min on 16 vCPUs (Intel Xeon).", "r²SCAN single point with electric field gradients on a coarser k-mesh as a check (24 atoms, 288 k-points, spin-polarised): 2.3 min on 16 vCPUs (Intel Xeon).", "r²SCAN single point (24 atoms, 288 k-points, spin-polarised): 99 s on 16 vCPUs (AMD EPYC).", "Together these used 2.2 vCPU-hours."]}}